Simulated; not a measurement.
{"formula": "La(CO3)F", "space_group": "P-62m", "property": "Seebeck coefficient against doping and temperature", "of": {"carriers": "electrons"}, "method": {"name": "Boltzmann equation at a constant relaxation time, on HSE06's bands with spin–orbit coupling, as our own script fitted them to its levels and r²SCAN's", "program": "The DFT code and BoltzTraP2 26.3.1"}, "notes": ["BoltzTraP2 interpolated the bands from 138 k-points that symmetry leaves distinct, and misses further points near the edges by about 2 meV.", "Each mass is that of one parabolic band with as many electrons and the same conductivity or Seebeck coefficient.", "The values without an axis are for grains of all orientations side by side.", "While one sign of carrier conducts, the coefficient depends on how the relaxation time changes with energy, and not on its length. The second set of values has scattering in proportion to the density of states, which in doped crystals missed measurements by more, nearly always falling short, and sometimes had the wrong sign.", "Doping only moves the Fermi level in the static crystal's bands, which is crude at 10²¹ per cm³. Phonon drag and polarons are left out, and whether the crystal can be so doped or so heated isn't calculated.", "The remaining notes are on the crystal's structure and ground state.", "The gap in r²SCAN is typically 20 to 30% too narrow, by our tests."], "caution": "Some of these results are doubtful; see the notes after them.", "structure": {"cell": {"a": 7.254, "c": 4.922}, "sites": [["La", "3f", 0.3271, 0, 0], ["C", "3g", 0.6015, 0, 0.5], ["O", "3g", 0.4231, 0, 0.5], ["O", "6i", 0.6853, 0, 0.2715], ["F", "1a", 0, 0, 0], ["F", "2c", "1/3", "2/3", 0]], "relaxed_in": "r²SCAN", "starting_structure": "a calculated one from the Materials Project"}, "values": {"seebeck_coefficient_microvolt_per_K": null}, "ground_state": {"method": "r²SCAN", "program": "dft", "energy_above_hull_meV_per_atom": 0, "magnetic_order": "none"}, "notes_on_the_results": {"notes": ["The fit to HSE06's levels misses by more than our check allows. So the figures are only a guide, and aren't counted as this crystal's values.", "The bands are r²SCAN's, corrected by a fit to HSE06's own levels at 63 k-points. Near the edges the fit misses a point that is left out of it by about 46 meV, on average.", "The bands have a gap of 6.81 eV, against a gap of 4.77 eV in r²SCAN with spin–orbit coupling. HSE06 places f bands only roughly, so these results would be unreliable if the narrow f bands of La lay near a band edge, which this calculation doesn't tell.", "Within 0.3 eV of their bottom, the conduction bands have minima at a point near k = (0.5, 0, 0.44) (6 valleys, with one spin), at a point near k = (0.5, 0, 0.43) (2 valleys, with one spin, 0.10 eV higher), at a point near k = (0.15, 0.02, 0.46) (one valley, 0.14 eV higher), at a point near k = (0.35, 0, 0) (6 valleys, with one spin, 0.20 eV higher) and further off at other points. Here k is in the reciprocal axes of the conventional cell. Near the conduction band's bottom the fit misses one of HSE06's own levels by 188 meV, so a valley there may be only the fit's, and the electrons' masses and coefficients may be well off. Valleys with a barrier of under 15 meV between them count as one. Where the coupling parts the spins, a valley that is named for a point may lie beside it.", "The highest power factor is sought among the dopings of 10¹⁷ to 10²¹ per cm³ that give the coefficient the carriers' own sign, and leave the Fermi level within 0.5 eV of the gap. At 600 and 900 K it is still rising at one of those limits."], "on_the_method": {"known_error": "In our only tests with gaps over 1 eV in r²SCAN, on three oxides and TiCoSb, whose gaps reach 2.2 eV, it fell short of all 14 measured coefficients, typically by a third."}}, "run_times": {"this_property": ["r²SCAN+SOC single point with band energies, 5 runs (18 atoms, 80 k-points): from 17 s (bands at 9 k-points) to 46 s (bands at 62 k-points) on 16 vCPUs (AMD EPYC), summing to 2.5 min.", "Gaussian-process model of a hybrid's correction to the bands, 5 runs: 1 to 3 s each on 4 vCPUs (Intel Xeon), summing to 10 s.", "HSE06+SOC single point with band energies, 5 runs (18 atoms, 36 k-points, light settings): from 4.7 min (bands at 9 k-points) to 5.7 min (bands at 12 k-points) on 16 vCPUs (AMD EPYC), summing to 27 min.", "BoltzTraP2, band interpolation and Boltzmann transport (18 atoms, 44 bands, 138 irreducible k-points): 12 s on 4 vCPUs (Intel Xeon).", "BoltzTraP2, band interpolation and search for valleys (18 atoms, 44 bands, 138 irreducible k-points): 3 s on 4 vCPUs (Intel Xeon).", "Together these used 7.9 vCPU-hours."]}}